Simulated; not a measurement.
{"formula": "FePt15Zn4", "space_group": "P4/mmm", "property": "Bader charges", "method": {"name": "r²SCAN, with Bader's analysis of the density", "program": "our DFT code", "known_error": "In our tests on over 100 crystals, our DFT code's and VASP's mean charges of an element differed by 0.01 e in the median, and by about 0.3 e at most, in perchlorates, where our DFT code's match a calculation with all the electrons."}, "notes": ["Sites are numbered by element in the order of the structure's list, and are given only where an element's atoms differ by 0.05 e or more.", "A Bader charge is not an oxidation state: in a salt it's usually smaller, and in an alloy it also counts how the atoms share the space.", "Our own script averages the atoms' charges, and gives any maximum of the density on a bond between two like atoms of a non-metal or metalloid to those atoms.", "Electrons between the atoms, as in an electride, count as an atom's unless the density has a maximum there.", "The values leave out spin–orbit coupling.", "The remaining notes are on the crystal's structure and ground state.", "r²SCAN can give a metal moments that are too large, or that the real one lacks, and can choose the wrong order."], "caution": "The crystal's structure or ground state is in some doubt; see the notes after the results.", "values": {"mean_charges_e": {"Fe": 1.06, "Pt": -0.29, "Zn": 0.81}, "charges_of_unlike_sites_e": {"Pt1": -0.32, "Pt2": -0.27, "Pt3": -0.28, "Pt4": -0.27, "Pt5": -0.31, "Pt6": -0.27}, "mean_basin_volumes_Å3": {"Fe": 9.4, "Pt": 16.4, "Zn": 9.7}}, "structure": {"cell": {"a": 3.896, "c": 19.427}, "sites": [["Fe", "1a", 0, 0, 0], ["Pt", "1c", 0.5, 0.5, 0], ["Pt", "2e", 0, 0.5, 0.5], ["Pt", "2h", 0.5, 0.5, 0.1991], ["Pt", "2h", 0.5, 0.5, 0.3997], ["Pt", "4i", 0, 0.5, 0.0984], ["Pt", "4i", 0, 0.5, 0.2996], ["Zn", "2g", 0, 0, 0.2005], ["Zn", "2g", 0, 0, 0.3999]], "relaxed_in": "r²SCAN", "starting_structure": "a calculated one from the Alexandria database"}, "ground_state": {"method": "r²SCAN", "program": "our DFT code", "energy_above_hull_meV_per_atom": 0, "magnetic_order": "antiferromagnetic", "kind_of_order_is_decided_in_this_method": false}, "notes_on_the_results": {"notes": ["The remaining notes are on the crystal's structure and ground state.", "The magnetic order is undecided, since the lowest states are too close to rank with confidence."]}, "run_times": {"this_property": ["Our DFT code, r²SCAN single point with Bader charges (40 atoms, 392 k-points, spin-polarised): 5.5 min on 16 vCPUs (Intel Xeon)."]}}